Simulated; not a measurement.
{"formula": "Al8SbAs7", "space_group": "F-43m", "property": "a dopant's or impurity's charge states, levels and formation energy", "of": {"defect": "B on As's site", "site": ["As", "4b", 0.5, 0.5, 0.5]}, "series": ["Guests on As's site in Al8SbAs7 (F-43m)", "B on As's site in different crystals"], "results": {"r²SCAN": {"method": {"name": "r²SCAN supercell at one k-point, searched from several starting structures in PBEsol, corrected for its size, and set against HSE06's band edges, with the energies of the states that are stable or nearly so from a larger supercell of 128 atoms at four k-points", "program": "VASP 6.6.1 for the supercells and the alignment of the band edges, and our DFT code for the host's permittivities, gap in HSE06 and competing phases, with our own scripts for the search, the relaxations and the size correction", "known_error": "As it's run here, against 16 measured levels of s and p elements on a site (12 in Si or Ge), this method was 0.09 eV off on average, or 7% of the gap (34% at worst), where guessing mid-gap is 31% off. That passed our mark. It gave no value for 2 more. The tests of the method as it's run here weren't blind: the calculation, and our rules for which values count, were refined after results on those cases had been seen, though nothing was fitted to them. Formation energies were checked only for 8 interstitial 3d metals in Si, and were 0.43 eV (16%) from measured ones on average, and mostly too low.", "formation_energies": "They are VASP's, all lowered by 0.01 eV, which is our DFT code's difference from it on single points at a charge of −2, each with its own elements. That is because VASP's PAW files here are lighter."}, "values": {"host_band_gap_in_HSE06_eV": 1.65, "stable_charges": [-1, -2], "further_charges_may_be_stable": true, "transition_levels": [{"charges": "-1/-2", "above_valence_band_eV": null, "below_conduction_band_eV": null}], "formation_energy_with_fermi_level_at_valence_band_top_eV": {"-1": null, "-2": 3.88}, "formation_energy_with_fermi_level_in_mid_gap_eV": 2.22, "growth_for_these_energies": {"favours_the_defect": "most", "chemical_potentials_from_elements_at_0_K_eV": {"B": -0.09, "As": -1.25}, "in_equilibrium_with": ["the phases into which the crystal would decompose, in its place", "elemental Al", "solid Al₂₃B₅₀ from the Materials Project", "solid AlAs from the Materials Project"]}}, "bader_charges": {"method": "Bader's partition of r²SCAN's density in our DFT code, on VASP's structures and spins, in units of e. They are usually much smaller than formal charges.", "by_the_cell's_charge": {"0": {"guest": -2.02, "atom_that_it_replaces": -2.09, "nearest_neighbours": [{"element": "Al", "count": 3, "mean_charge": 2.06, "in_the_perfect_crystal": 2.09}]}, "−2": {"guest": -2.97, "atom_that_it_replaces": -2.09, "nearest_neighbours": [{"element": "Al", "count": 4, "mean_charge": 2.01, "in_the_perfect_crystal": 2.09}]}}}, "second_code": {"method": "Our DFT code repeated the stable states in r²SCAN as single points on VASP's structures and spins, with its own PAW files and its own energies of the elements. It then searched each for a lower electronic state, with the spin free and the atoms held. The structures, the band edges, any change in a larger supercell and any hydrogen-like estimate are taken from the first calculation, so those aren't checked.", "formation_energy_from_the_elements_in_mid_gap": {"VASP_eV": 3.39, "dft_eV": 3.38, "difference_as_percent": -0.4}, "search_by_charge": {"0": "It found no state more than 0.05 eV lower.", "−2": "It found no state more than 0.05 eV lower."}}}, "HSE06": {"method": {"name": "HSE06 supercell at one k-point, with the atoms relaxed from where r²SCAN left them after a search in PBEsol, and corrected for its size, with r²SCAN's changes of energy in a larger supercell of 128 atoms at four k-points", "program": "Our DFT code, after the semilocal runs in VASP 6.6.1, with our own scripts for the search, the relaxations and the size correction", "known_error": "As it's run here, against 18 measured levels of s and p elements on a site (13 in Si or Ge), this method was 0.08 eV off on average, or 9% of the gap (36% at worst), and mostly too high, where guessing mid-gap is 32% off. That passed our mark. The tests of the method as it's run here weren't blind: the calculation, and our rules for which values count, were refined after results on those cases had been seen, though nothing was fitted to them."}, "values": {"host_band_gap_eV": 1.66, "stable_charges": [0, -1, -2], "further_charges_may_be_stable": true, "transition_levels": [{"charges": "0/-1", "above_valence_band_eV": null, "below_conduction_band_eV": null}, {"charges": "-1/-2", "above_valence_band_eV": 0.57, "below_conduction_band_eV": 1.09, "doubt": "Its hole may be widely spread, which in so small a cell makes it too deep"}]}}, "DD-RSH-CAM": {"method": {"name": "DD-RSH-CAM supercell at one k-point, with the atoms relaxed from where r²SCAN left them after a search in PBEsol, and corrected for its size, with r²SCAN's changes of energy in a larger supercell of 128 atoms at four k-points", "program": "Our DFT code, after the semilocal runs in VASP 6.6.1, with our own scripts for the search, the relaxations and the size correction", "known_error": "As it's run here, against 16 measured levels of s and p elements on a site (13 in Si or Ge), this method was 0.10 eV off on average, or 10% of the gap (42% at worst), and mostly too high, where guessing mid-gap is 31% off. That passed our mark. It gave no value for 2 more. The tests of the method as it's run here weren't blind: the calculation, and our rules for which values count, were refined after results on those cases had been seen, though nothing was fitted to them."}, "values": {"host_band_gap_eV": 1.78, "stable_charges": [0, -1, -2], "further_charges_may_be_stable": true, "transition_levels": [{"charges": "0/-1", "above_valence_band_eV": null, "below_conduction_band_eV": null}, {"charges": "-1/-2", "above_valence_band_eV": 0.67, "below_conduction_band_eV": 1.12, "doubt": "Its hole may be widely spread, which in so small a cell makes it too deep"}]}}}, "agreement": "The functionals r²SCAN, HSE06 and DD-RSH-CAM agree that this defect can turn negative (an acceptor level), but not on its charges: in r²SCAN it is stable at a charge of −1 and −2; in HSE06 and DD-RSH-CAM at 0, −1 and −2. A level counts here however deep it is, and needn't dope the crystal. In r²SCAN a state at a disputed charge isn't counted, so that difference may not be real. Further charges may be stable in each. The one level that can be compared is (−1/−2): HSE06 and DD-RSH-CAM put it 34% and 38% of the way up their gaps, and differ by 4% of the gap. Levels that aren't settled in r²SCAN, HSE06 and DD-RSH-CAM are left out of this comparison, and may differ more. These results aren't independent: the hybrids start from r²SCAN's structures and spins, or from each other's, and try no other charge, and r²SCAN takes HSE06's band edges.", "formation_energy_from_the_elements_in_mid_gap": {"about": "The guest comes from its element at 0 K, and any atom that it replaces returns to its own, so no compound limits their chemical potentials. The Fermi level is in the middle of HSE06's gap, and each method has its own lowest charge there. The elements have r²SCAN's structures and magnetic orders in each method, but for weak moments and moves worth under 0.05 eV, and any change that r²SCAN found in a larger supercell is added in each. Unless it's noted otherwise, the r²SCAN and rev-vdW-DF2 values are VASP's, shifted by our DFT code's difference from it on single points in r²SCAN. The HSE06 value comes from the same code and supercells as its levels, with no dispersion forces. The rev-vdW-DF2 value comes from single points in VASP on r²SCAN's structures and spins, at each charge within 0.5 eV of the lowest in r²SCAN. HSE06's and rev-vdW-DF2's formation energies haven't been checked against measurements.", "r²SCAN": {"program": "VASP, shifted towards our DFT code", "charge": -2, "energy_eV": 3.38}, "HSE06": {"program": "our DFT code", "charge": -2, "energy_eV": 3.37, "by_charge_with_fermi_level_at_valence_band_top_eV": {"−1": 4.46, "−2": 5.03}}, "rev-vdW-DF2": {"program": "VASP, shifted towards our DFT code", "charge": -2, "energy_eV": 2.87}, "agreement": {"on_the_sign": "they agree", "spread_eV": 0.51, "spread_as_percent_of_the_mean_size": 16}}, "explaining_quantities": {"about": "These are for the first supercell, and the charges that came out stable, except those whose energy is only an estimate. Each functional relaxes from the last one's structure, and stops once it's predicted to gain under 8 meV more (16 in r²SCAN, after its first step), so distances may be a few hundredths of an Å off its own minimum, or still the last one's. One k-point can split bonds that should be equal, by as much as 6% for a soft centre in a narrow gap, and so a splitting of that size doesn't show a real distortion. A guest's move off its site may be false too. Orbitals are Kohn–Sham ones at the supercell's one k-point, which misses the band edges, and count from that functional's own valence-band top with no correction for the cell's charge, so they aren't transition levels. The nearest atoms needn't all be bonded.", "host_band_edges_on_r²SCAN's_structure_with_the_mean_potentials_aligned": {"r²SCAN": {"valence_band_top_eV": 0.0, "conduction_band_bottom_eV": 1.37}, "HSE06": {"valence_band_top_eV": -0.25, "conduction_band_bottom_eV": 1.4}}, "host_static_permittivity_in_r²SCAN_principal_values": [10.5, 10.5, 10.5], "r²SCAN": {"moments_and_shares": "within VASP's atomic spheres", "nearest_atoms_of_the_replaced_atom_Å": {"Al": [2.48, 2.48, 2.48, 2.48]}, "by_charge": {"0": {"is_settled": false, "nearest_atoms_Å": {"Al": [2.14, 2.14, 2.14, 3.53]}, "guest_off_its_site_Å": 0.54, "largest_move_of_a_host_atom_Å": 0.5, "the_cell's_moment_μB": 0, "highest_filled_orbital": {"eV": -0.12, "percent_on_the_guest": 5}, "lowest_empty_orbital": {"eV": 0.54, "percent_on_the_guest": 40}}, "-2": {"nearest_atoms_Å": {"Al": [2.1, 2.1, 2.1, 2.1]}, "guest_off_its_site_Å": 0.02, "largest_move_of_a_host_atom_Å": 0.39, "the_cell's_moment_μB": 0, "highest_filled_orbital": {"eV": 0.01, "percent_on_the_guest": 8}, "lowest_empty_orbital": {"eV": 1.99, "percent_on_the_guest": 1}}}}, "HSE06": {"moments_and_shares": "Hirshfeld's and Voronoi's, in our DFT code", "nearest_atoms_of_the_replaced_atom_Å": {"Al": [2.48, 2.48, 2.48, 2.48]}, "by_charge": {"-1": {"nearest_atoms_Å": {"Al": [2.1, 2.1, 2.1, 2.11]}, "guest_off_its_site_Å": 0.02, "largest_move_of_a_host_atom_Å": 0.39, "the_cell's_moment_μB": 1, "moment_on_the_guest_μB": 0.08, "highest_filled_orbital": {"eV": -0.04, "percent_on_the_guest": 4}, "lowest_empty_orbital": {"eV": 0.22, "percent_on_the_guest": 7}}, "-2": {"nearest_atoms_Å": {"Al": [2.1, 2.1, 2.1, 2.1]}, "guest_off_its_site_Å": 0.02, "largest_move_of_a_host_atom_Å": 0.4, "the_cell's_moment_μB": 0, "highest_filled_orbital": {"eV": 0.0, "percent_on_the_guest": 5}, "lowest_empty_orbital": {"eV": 2.29, "percent_on_the_guest": 0}}}}, "DD-RSH-CAM": {"moments_and_shares": "Hirshfeld's and Voronoi's, in our DFT code", "nearest_atoms_of_the_replaced_atom_Å": {"Al": [2.48, 2.48, 2.48, 2.48]}, "by_charge": {"-1": {"nearest_atoms_Å": {"Al": [2.1, 2.1, 2.11, 2.12]}, "guest_off_its_site_Å": 0.01, "largest_move_of_a_host_atom_Å": 0.38, "the_cell's_moment_μB": 1, "moment_on_the_guest_μB": 0.08, "highest_filled_orbital": {"eV": -0.03, "percent_on_the_guest": 4}, "lowest_empty_orbital": {"eV": 0.43, "percent_on_the_guest": 7}}, "-2": {"nearest_atoms_Å": {"Al": [2.1, 2.1, 2.1, 2.1]}, "guest_off_its_site_Å": 0.02, "largest_move_of_a_host_atom_Å": 0.4, "the_cell's_moment_μB": 0, "highest_filled_orbital": {"eV": -0.01, "percent_on_the_guest": 5}, "lowest_empty_orbital": {"eV": 2.4, "percent_on_the_guest": 0}}}}}, "structure": {"host": {"relaxed_in": "r²SCAN", "relaxed_by": "our DFT code", "cell": {"a": 11.485}, "sites": [["Al", "16e", 0.13, 0.13, 0.13], ["Al", "16e", 0.6246, 0.6246, 0.6246], ["Sb", "4a", 0, 0, 0], ["As", "4b", 0.5, 0.5, 0.5], ["As", "24g", 0.5005, 0.25, 0.25]], "starting_structure": "an ordered model of a disordered alloy, made by putting other elements into a structure from the Materials Project or the Crystallography Open Database and relaxing it with the learned potential PET-OMat"}, "defect_in_r²SCAN": {"supercell_vectors_Å": [[0.0, 11.485, 0.0], [-11.485, 0.0, 0.0], [0.0, 0.0, 11.485]], "the_16_nearest_atoms_from_the_guest_by_charge_Å": {"0, not settled": [["Al", -1.59, 1.01, -1.01], ["Al", 1.02, -1.57, -1.03], ["Al", 1.01, 1.01, 1.6], ["Al", -2.04, -2.03, 2.04], ["As", -0.31, 2.55, -2.55], ["As", 2.55, 2.55, 0.31], ["As", 2.56, -0.3, -2.56], ["As", 2.53, -3.15, 0.29], ["As", -0.28, -3.15, -2.53], ["As", -3.15, 2.52, 0.29], ["As", -0.29, 2.52, 3.15], ["As", -3.15, -0.29, -2.52], ["As", 2.53, -0.3, 3.16], ["Al", 1.19, 3.93, -1.19], ["Al", 3.94, 1.19, -1.19], ["Al", 1.19, 1.19, -3.93]], "-2": [["Al", 1.2, 1.2, 1.24], ["Al", 1.2, -1.23, -1.2], ["Al", -1.24, 1.2, -1.2], ["Al", -1.21, -1.21, 1.21], ["As", 2.81, 2.81, 0.04], ["As", -0.04, 2.82, -2.82], ["As", 2.82, -0.04, -2.82], ["As", -2.84, 0.01, -2.82], ["As", -2.84, 2.82, -0.01], ["As", 0.01, -2.84, -2.82], ["As", -0.02, -2.83, 2.84], ["As", 2.82, 0.01, 2.85], ["As", 2.83, -2.84, -0.01], ["As", 0.01, 2.83, 2.85], ["As", -2.84, -0.02, 2.84], ["As", -2.84, -2.84, 0.02]]}}}, "notes": {"on all the methods": ["Charges from 0 to −2 were calculated, in a supercell of 64 atoms whose images lie 11.5 Å apart. There, at one mean-value k-point, away from Γ, VASP relaxed 40 defect structures with PBEsol, and then, with r²SCAN, the best at each charge that the defect held. A relaxation stops, often at its first step in the second functional, once it is predicted to gain under 4 meV more in the first or 8 meV in the second (16 after its first step), and that gain is counted. One that runs out of steps may have up to 50 meV left. The size correction (after Kumagai and Oba) uses a static permittivity of 10.5. Of the structures in PBEsol, 16 began from random distortions on the reported site, at charges of 0 and −2, and eleven of these came to no usable end. Where PBEsol left other forms near the best there, the lowest few were relaxed in r²SCAN too. Last, one in PBEsol began from the best structure of a nearby charge. That stage, with its finds carried to nearby charges, lowered the first supercell's own state by 0.33 eV at 0. Each of two sites of As had its own search through the charges. The numbers here are for the site As1, on which the defect costs least in PBEsol at a charge of −2.", "The levels on the other site are only for information, and are from r²SCAN's energies in the first supercell, counted from HSE06's valence-band top. On As2 it costs 0.03 eV more in mid-gap, and has (0/−1) at 0.13 eV; (−1/−2) at 0.52 eV.", "Only the nearest neighbours are listed, so longer bonds may be left out.", "An element's sites are numbered in the order in which the structure lists them.", "Every value leaves out spin–orbit coupling, which in r²SCAN narrows the host's gap by 0.13 eV (9%).", "The host was relaxed with its symmetry kept. On a coarser k-mesh that both codes took, VASP's gap with the supercell's PAW files differs from our DFT code's in HSE06 by +0.020 eV (+1.2%), and in DD-RSH-CAM by +0.085 eV (+4.8%). The conduction-band bottom is set by our DFT code's gap, so depths below it from VASP's cells would change by as much against VASP's own.", "DD-RSH-CAM's share of exact exchange comes from the electronic permittivity in r²SCAN, and wasn't made self-consistent. Fitted to the screening in the random-phase approximation on r²SCAN's bands, its inverse range is 1.18 Å⁻¹.", "The search can still miss a lower structure. In 91 settled defects of a random sample, twelve further random starting structures at each charge that they held lowered the least energy at some Fermi level by over 0.1 eV in 11, in r²SCAN's first supercell. The median of those falls was 0.4 eV (17% of the gap), and the largest 1.9 eV. Counting unstable charges too, 27 of 424 states fell by over 0.1 eV. This record's values include no such further random structures.", "At a charge of 0, the stage with random starts replaced the search's earlier state, for a gain of under 0.5 eV. That earlier state didn't go on to any larger supercell or hybrid, where it could be the lower. ", "To scale any error here, 0.1 eV is 6% of this crystal's gap in HSE06. The tests and other runs of ours that the methods' notes cite mostly used earlier builds of the programs."], "on r²SCAN": ["Aligned by the mean electrostatic potential, HSE06's valence-band top lies 0.25 eV below r²SCAN's, and its conduction-band bottom 0.03 eV above r²SCAN's, whose gap is 1.37 eV with the supercell's settings. Unless it is said below, a deep level stays put while those edges move, so its depth changes by that edge's shift.", "With r²SCAN, VASP also relaxed the states that are stable or nearly so in a larger supercell, of 128 atoms whose images lie 16.2 Å apart, and corrected them likewise. That changed their energies by −0.31 eV at 0 and −0.02 eV at −2. In that cell they and the perfect crystal were last relaxed with four k-points in place of one, which by itself changed their energies by up to 0.10 eV. The results include those changes, while the structures are the first cell's. Any other charge takes the change of the nearest one that was repeated. Counting from the valence-band top, the first cell alone gave (0/−1) not settled; (−1/−2) not settled.", "The level (−1/−2) isn't settled: at a charge of −1, no state was found that holds its hole, but with a calculated band mass of 0.63 free-electron masses that would be bound too tightly for a hydrogen-like model. Whatever that state's energy, the charges 0 and −2 cross 0.24 eV above the valence-band top and 1.41 eV below the conduction-band bottom.", "At a charge of −2, it has 4 Al at 2.10 Å, where As had 4 Al at 2.48 Å. At a charge of 0, it has 3 Al at 2.14 Å, where As had 4 Al at 2.48 Å (of which 1 Al is now 3.53 Å away), and lies 0.5 Å off the site.", "These energies put the crystal 20 meV per atom above its competing phases of other formulas, which is within the functional's error, so it is taken as level with them, which narrows the chemical potentials' range or fixes them.", "No run was made at a positive charge, since the search stops where PBEsol shows no level of the defect's own for more holes, so such a state isn't ruled out.", "These further numbers aren't settled. With a calculated band mass of 0.63 free-electron masses, a hydrogen-like model would bind the hole at a charge of −1 by roughly 0.31 eV, though it doesn't hold for so tight an orbit.", "Whether a charge more positive than −1 is stable isn't known, since that turns on an energy that this method can't give.", "These numbers aren't settled, and are only for information. With the Fermi level at the valence-band top, the formation energy came out at 3.39 eV at a charge of 0 and 3.62 eV or less at −1. A bound isn't a run's energy, but that of the next charge with a weakly bound carrier added.", "The chemical potentials rest on energies at 0 K in r²SCAN, by our DFT code, of the elements, the host and any competing phases, each relaxed within its symmetry and searched for lower magnetic states in small cells. Those phases were picked from lists of known and predicted crystals by earlier calculations and learned potentials' estimates, so one may have been missed. Unmeasured cells that seem to be only the host with a little of the guest weren't counted.", "The potentials depend on a compound of which our lists have no measured structure. If it isn't really so stable, the defect would usually cost less."], "on HSE06": ["Our DFT code then relaxed the perfect cell and three of the defect's structures in HSE06, on the same lattice. The perfect cell's atoms moved by up to 0.01 Å, which gained 0.00 eV, and the defect's structures were given the same moves beforehand. The valence-band top and the gap of 1.66 eV are HSE06's by our DFT code for the crystal's own cell, whose atoms were relaxed likewise, but on a k-mesh and with its symmetry kept. That widened the gap by 0.01 eV.", "A carrier is widely spread in the hybrid. In so small a cell such a hole's exchange with itself and the size correction tend to make its level too deep, and it may really be shallow.", "At each structure's end our DFT code searched for a lower electronic state, with the net spin free. The atoms were held in that search, so it can miss a state that is lower only once they have moved. For the states that count it found none more than 0.03 eV lower.", "With r²SCAN, VASP also relaxed the states that are stable or nearly so in a larger supercell, of 128 atoms whose images lie 16.2 Å apart, and corrected them likewise. That changed their energies by −0.31 eV at 0 and −0.02 eV at −2. In that cell they and the perfect crystal were last relaxed with four k-points in place of one, which by itself changed their energies by up to 0.10 eV. HSE06 wasn't run in that cell, and its energies at those charges are given the same changes. Any other charge takes the change of the nearest one that was repeated.", "As the Fermi level rises through the gap, the defect's charge goes from 0 to −1, then −2. (0/−1) isn't settled: at a charge of 0, a further hole may well be held like the one before it, but this method can't show by how much. (−1/−2) lies 0.57 eV above the valence-band top and 1.09 eV below the conduction-band bottom. It isn't known whether the defect can turn positive.", "Counting from the valence-band top, the study from r²SCAN's energies, in HSE06's gap of 1.65 eV on r²SCAN's structure, has (0/−1) not settled; (−1/−2) not settled. Not all of that study's levels are settled.", "At a charge of −2, it has 4 Al at 2.10 Å, where As had 4 Al at 2.48 Å. At a charge of −1, with one unpaired electron and 35% of the atoms' spin on one B, four Sb and three As, it has 4 Al at 2.11 Å, where As had 4 Al at 2.48 Å.", "At a charge of 0 it can rearrange, but the best such structure that was found misses being stable by 0.19 eV where it comes nearest: it has 3 Al at 2.14 Å, where As had 4 Al at 2.48 Å (of which 1 Al is now 3.58 Å away), and lies 0.6 Å off the site.", "The defect's own relaxation in HSE06 gained 0.01 eV at 0, 0.01 eV at −1 and 0.01 eV at −2. At a charge of −1 a carrier has a wide orbital, which in so small a cell gains up to 0.09 eV too much by exchange with itself, so it may be bound that much less.", "The following capture's numbers are only for information, and aren't settled, since a carrier has a wide orbital, which so small a cell confines. At a charge of −1 the defect can capture an electron from the conduction-band bottom, which frees 1.09 eV. The atoms then move, by 0.4 amu^½ Å in mass-weighted distance, and give 0.06 eV to phonons, so the emission peaks at 1.04 eV. Of that relaxation, 0.03 eV is the correction for the cell's size, mostly for the ions' polarisation beyond it. The motion and its forces are only those within the cell. They relax too little within the cell for the phonons' energy to be told from noise, but by a classical estimate the band is 0.13 eV wide at half its height at 300 K. As it came, that energy is 44 meV, for a Huang–Rhys factor of 1.3, which is only for information. The two states' parabolas cross 4.7 eV up, which is the classical barrier to capture without light. Any error in HSE06's gap passes into these energies.", "These further numbers aren't settled. By HSE06's own states, at 0, −1 and −2, (0/−1) lies 0.11 eV inside the valence band. The energy of so spread a hole depends on the cell. At its one k-point, the perfect crystal's highest filled level lies 0.18 eV below the valence-band top, and the hole gains up to 0.09 eV by exchange with itself."], "on DD-RSH-CAM": ["Our DFT code then relaxed the perfect cell and three of the defect's structures in DD-RSH-CAM, on the same lattice. The perfect cell's atoms moved by up to 0.01 Å, which gained 0.00 eV, and the defect's structures were given the same moves beforehand. The valence-band top and the gap of 1.78 eV are DD-RSH-CAM's by our DFT code for the crystal's own cell, whose atoms were relaxed likewise, but on a k-mesh and with its symmetry kept. That hardly changed the gap. DD-RSH-CAM's share of exact exchange falls from 100% at short range to 12% at long range, which is the inverse of the crystal's electronic permittivity, and is half way between at 0.4 Å.", "A carrier is widely spread in the hybrid. In so small a cell such a hole's exchange with itself and the size correction tend to make its level too deep, and it may really be shallow.", "At each structure's end our DFT code searched for a lower electronic state, with the net spin free. The atoms were held in that search, so it can miss a state that is lower only once they have moved. For the states that count it found none more than 0.03 eV lower.", "With r²SCAN, VASP also relaxed the states that are stable or nearly so in a larger supercell, of 128 atoms whose images lie 16.2 Å apart, and corrected them likewise. That changed their energies by −0.31 eV at 0 and −0.02 eV at −2. In that cell they and the perfect crystal were last relaxed with four k-points in place of one, which by itself changed their energies by up to 0.10 eV. DD-RSH-CAM wasn't run in that cell, and its energies at those charges are given the same changes. Any other charge takes the change of the nearest one that was repeated.", "As the Fermi level rises through the gap, the defect's charge goes from 0 to −1, then −2. (0/−1) isn't settled: at a charge of 0, a further hole may well be held like the one before it, but this method can't show by how much. (−1/−2) lies 0.67 eV above the valence-band top and 1.12 eV below the conduction-band bottom. It isn't known whether the defect can turn positive.", "Counting from the valence-band top, the study from r²SCAN's energies, in HSE06's gap of 1.7 eV, has (0/−1) not settled; (−1/−2) not settled. Not all of that study's levels are settled.", "At a charge of −2, it has 4 Al at 2.10 Å, where As had 4 Al at 2.48 Å. At a charge of −1, with one unpaired electron, it has 4 Al at 2.11 Å, where As had 4 Al at 2.48 Å.", "At a charge of 0 it can rearrange, but the best such structure that was found misses being stable by 0.13 eV where it comes nearest: it has 3 Al at 2.14 Å, where As had 4 Al at 2.48 Å (of which 1 Al is now 3.57 Å away), and lies 0.6 Å off the site.", "The defect's own relaxation in DD-RSH-CAM gained 0.03 eV at 0, 0.01 eV at −1 and 0.03 eV at −2. At a charge of −1 a carrier has a wide orbital, which in so small a cell gains up to 0.19 eV too much by exchange with itself, so it may be bound that much less.", "The following capture's numbers are only for information, and aren't settled, since a carrier has a wide orbital, which so small a cell confines. At a charge of −1 the defect can capture an electron from the conduction-band bottom, which frees 1.12 eV. The atoms then move, by 0.5 amu^½ Å in mass-weighted distance, and give 0.07 eV to phonons, so the emission peaks at 1.05 eV. Of that relaxation, 0.04 eV is the correction for the cell's size, mostly for the ions' polarisation beyond it. The motion and its forces are only those within the cell. They relax too little within the cell for the phonons' energy to be told from noise, but by a classical estimate the band is 0.14 eV wide at half its height at 300 K. As it came, that energy is 45 meV, for a Huang–Rhys factor of 1.5, which is only for information. The two states' parabolas cross 4.1 eV up, which is the classical barrier to capture without light. Any error in DD-RSH-CAM's gap passes into these energies.", "These further numbers aren't settled. By DD-RSH-CAM's own states, at 0, −1 and −2, (0/−1) lies 0.05 eV inside the valence band. The energy of so spread a hole depends on the cell. At its one k-point, the perfect crystal's highest filled level lies 0.20 eV below the valence-band top, and the hole gains up to 0.19 eV by exchange with itself."]}, "run_times": ["HSE06 single point, with a search for lower states, in our DFT code, 2 runs (64 atoms): 132 to 145 s each on 8 vCPUs (AMD EPYC, Intel Xeon).", "HSE06 relaxation, with a search for lower states, in our DFT code, 4 runs (64 atoms): 136 to 603 s each on 8 vCPUs (AMD EPYC, Intel Xeon).", "HSE06 band edges of the host in our DFT code (16 atoms): 17 s on 16 vCPUs (AMD EPYC).", "HSE06 relaxation of the host's own cell in our DFT code (16 atoms): 30 s on 8 vCPUs (AMD EPYC).", "HSE06 band edges of the host in our DFT code (16 atoms): 30 s on 8 vCPUs (AMD EPYC).", "DD-RSH-CAM single point, with a search for lower states, in our DFT code, 2 runs (64 atoms): 257 to 260 s each on 8 vCPUs (AMD EPYC, Intel Xeon).", "DD-RSH-CAM relaxation, with a search for lower states, in our DFT code, 4 runs (64 atoms): 182 to 693 s each on 8 vCPUs (AMD EPYC, Intel Xeon).", "DD-RSH-CAM band edges of the host in our DFT code (16 atoms): 21 s on 16 vCPUs (AMD EPYC).", "DD-RSH-CAM relaxation of the host's own cell in our DFT code (16 atoms): 45 s on 8 vCPUs (AMD EPYC).", "HSE06 single point of a reference in our DFT code, 2 runs (2 to 12 atoms): 18 to 28 s each on 8 vCPUs (AMD EPYC).", "r²SCAN single point, with a search for lower states, in our DFT code, 3 runs (64 atoms): 44 to 243 s each on 8 vCPUs (AMD EPYC, Intel Xeon).", "r²SCAN single point of a reference in our DFT code, 2 runs (2 to 12 atoms): 3 to 5 s each on 8 vCPUs (AMD EPYC)."]}